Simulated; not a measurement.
{"material": "amorphous SiO₂/largely crystalline HfO₂ with an oxide layer of 75% Nb and 25% Ta", "family": "dipole layers between amorphous silica and largely crystalline hafnia", "design": {"dopant": "Ta", "codopant": "Nb", "share": 75}, "added_cations_1e14_per_cm2": {"Nb": 5.44, "Ta": 1.81}, "method": "Learned potentials made this structure. NEP89 quenched the two films, and PET-MAD relaxed them, and then, with every mass set to 25 u, melted the middle of the stack at 5000 K, held it at 3200 K for 4.5 ps, cooled it to 1400 K in 9 ps and then to 100 K, and relaxed it. r²SCAN at 500 eV (PAW, Γ point, dipole correction) then relaxed it for up to 12 steps, towards 0.12 eV/Å. Atoms tagged 0 stayed where the potentials put them, and those tagged 2 moved as one body. The undoped stacks' and crystalline oxides' values were calculated beforehand in the DFT code, with the same PAW files. A threshold shift is the vacuum step of a blank, which is the same stack with a layer of HfO₂, less this stack's.", "check_against_measurements": "This method missed its check: for six elements, differences between mean shifts were 0.32 V off, where 0.25 was allowed and predicting no change gives 0.44. That supports a large change's direction, and not its size. The other quantities are unchecked. No measured shift was compared for Nb.", "limits": "There is no silicon channel, gate metal or fixed charge, and the layer was put at the interface by hand. The potentials have no explicit long-range electrostatics. PET-MAD's energies favour large dipoles more than r²SCAN's do, so it probably exaggerates differences between layers. The slab's free faces can set its gap. The melt's height is fixed by an assumed volume for each oxide, which the added thickness mostly repeats.", "note": "This is one small glass. Its step scatters from glass to glass by 0.6 to 1.2 V, depending on the layer, so only the mean of many is a prediction. A state's shares are as the DFT code divides it among the atoms, and another division would give other shares.", "zero_of_the_shifts": "The blank only adds HfO₂ to HfO₂, which should shift nothing, yet its vacuum step lies 0.26 ± 0.05 V from that of the stack with no layer, for an unknown cause. So the zero of these shifts is unsure by about that much, and those from the blank were mostly more negative than the measured ones.", "threshold_shift_of_all_cells_V": {"mean": -0.292, "standard_error": 0.065, "cells": 128, "mean_from_the_stack_with_no_layer": -0.027}, "r2SCAN": {"vacuum_step_hafnia_less_silica_eV": -1.194, "slab_gap_eV": 3.008, "highest_filled_state_shares": {"O": 0.95, "Si": 0.0, "Hf": 0.05, "Ta": 0.0, "Nb": 0.0}, "lowest_empty_state_shares": {"O": 0.31, "Si": 0.0, "Hf": 0.06, "Ta": 0.01, "Nb": 0.61}, "threshold_shift_V": -0.45, "largest_force_left_eV_per_angstrom": 0.118, "dopants": {"Nb": {"effective_coordination_number": 4.41, "oxygen_bond_angstrom": 1.904, "share_of_its_oxygens_on_Si": 0.32, "share_of_its_oxygens_on_Hf": 0.52}, "Ta": {"effective_coordination_number": 4.79, "oxygen_bond_angstrom": 1.917, "share_of_its_oxygens_on_Si": 0.2, "share_of_its_oxygens_on_Hf": 0.7}}, "Si_O_Si_bridges": 42, "oxygens_on_one_Si": 12, "O_O_bonds": 0}, "structure_from_the_learned_potentials": {"cell_angstrom": [10.5, 10.5, 30.0], "elements": "O Si Si O O Si Si O O Si O O Si O O O O O Si O O O O O O O O O Si O O Si O O O Si Si O O O Si O O O Si O O Si O O Si Si Si O Si O O O O Si O O Si Si Si O Si Si O O O O O O Hf O Hf Hf O O O O Hf Hf O Hf O O O O O O Hf Hf O O Hf Hf O O Hf O O Hf Hf O O O O Hf Hf O O Hf O O Hf O O O O O Hf O O Hf O Hf O Hf O O O O Hf O O O Hf O O O O Hf O O O Ta Nb O O O Ta O O O Nb O O O O Nb O Nb O Nb O O O O Nb O", "tags": "0111010000010110100011110101010100000000111101111010001110010101110110011122112221212211122212112211221222211112112111221212121112222212112211211111111111111111111111111111", "positions_angstrom": [[0.079, 10.281, 7.804], [8.93, 2.206, 10.806], [7.254, 6.56, 12.516], [1.101, 3.586, 9.952], [1.404, 2.57, 7.6], [6.893, 3.684, 9.153], [5.028, 10.358, 7.168], [2.867, 2.865, 5.49], [10.083, 4.404, 7.824], [9.795, 4.608, 6.212], [2.537, 8.238, 8.572], [7.615, 1.53, 11.496], [1.362, 2.436, 5.979], [9.274, 9.469, 12.005], [4.889, 1.746, 12.405], [9.0, 10.304, 5.645], [7.983, 7.381, 11.316], [5.268, 10.115, 8.747], [1.043, 3.939, 8.4], [8.203, 4.44, 5.861], [8.588, 9.253, 9.464], [5.907, 5.975, 11.786], [9.99, 2.795, 11.859], [0.579, 8.897, 10.196], [4.459, 1.349, 6.865], [9.679, 0.171, 20.918], [0.972, 0.906, 5.588], [5.289, 7.736, 9.918], [0.024, 10.211, 6.166], [1.035, 4.811, 12.251], [4.045, 9.175, 6.635], [6.203, 2.33, 11.594], [6.815, 3.069, 7.644], [0.403, 8.743, 5.645], [2.076, 5.134, 8.005], [9.358, 0.05, 8.856], [3.682, 5.298, 8.227], [0.218, 3.483, 5.452], [10.279, 6.094, 5.762], [7.656, 1.917, 5.525], [5.488, 6.143, 10.215], [0.628, 7.533, 12.462], [8.349, 3.365, 9.819], [2.123, 2.284, 12.018], [0.621, 7.326, 6.385], [4.08, 5.427, 9.801], [6.518, 3.49, 12.704], [5.244, 9.348, 10.199], [6.597, 9.609, 11.096], [2.228, 7.192, 6.175], [0.325, 8.994, 11.806], [4.264, 2.882, 6.336], [7.805, 0.562, 6.39], [8.265, 0.832, 7.935], [10.147, 9.136, 16.267], [5.825, 2.873, 10.118], [6.575, 5.289, 9.295], [6.435, 10.212, 6.386], [4.238, 3.925, 7.593], [1.559, 6.304, 11.876], [4.31, 6.599, 7.474], [1.44, 6.494, 10.259], [3.308, 7.849, 7.184], [0.976, 3.358, 11.546], [1.159, 7.732, 9.242], [9.778, 1.074, 10.017], [7.058, 3.302, 6.073], [8.088, 8.965, 10.981], [3.037, 6.372, 12.527], [5.545, 3.432, 5.456], [0.199, 7.421, 7.97], [2.286, 5.571, 18.061], [1.901, 4.511, 20.361], [4.198, 7.511, 20.822], [4.152, 3.761, 23.022], [0.27, 3.764, 24.497], [5.635, 8.932, 20.442], [5.951, 5.28, 17.222], [5.567, 5.516, 22.54], [3.038, 5.511, 22.734], [2.712, 0.26, 24.545], [6.998, 7.917, 19.583], [6.815, 2.01, 24.123], [0.683, 5.533, 16.805], [8.289, 5.511, 22.735], [6.816, 9.01, 24.123], [6.886, 0.117, 20.423], [1.755, 6.032, 15.182], [7.428, 5.439, 18.737], [7.961, 7.259, 24.547], [5.521, 3.764, 24.495], [5.564, 2.014, 22.537], [6.228, 1.952, 17.116], [1.567, 9.008, 24.124], [4.251, 0.324, 20.829], [9.536, 4.156, 20.75], [1.566, 5.51, 24.125], [4.153, 7.261, 23.024], [7.506, 3.533, 17.069], [1.491, 7.25, 20.03], [1.566, 2.01, 24.123], [0.27, 0.264, 24.496], [2.72, 0.37, 17.06], [9.403, 3.761, 23.023], [9.402, 7.262, 23.023], [0.27, 7.265, 24.499], [0.316, 2.015, 22.539], [8.678, 9.197, 15.485], [4.983, 1.37, 18.639], [8.521, 7.208, 18.596], [8.658, 3.849, 18.874], [3.039, 9.01, 22.735], [4.815, 3.616, 17.462], [0.909, 1.737, 17.519], [7.962, 0.26, 24.546], [4.474, 3.485, 20.611], [8.512, 0.496, 19.219], [9.375, 5.234, 15.922], [2.711, 7.258, 24.547], [3.038, 2.013, 22.734], [7.37, 2.495, 19.581], [8.288, 9.012, 22.735], [0.213, 8.986, 20.449], [2.712, 3.76, 24.548], [10.044, 5.532, 18.661], [9.402, 0.262, 23.022], [5.444, 1.785, 15.295], [5.723, 1.869, 20.514], [9.813, 2.102, 18.663], [4.151, 0.262, 23.022], [5.52, 0.265, 24.496], [0.317, 5.515, 22.54], [8.288, 2.012, 22.733], [5.52, 7.264, 24.498], [3.264, 7.268, 18.973], [0.316, 9.014, 22.539], [9.594, 7.195, 20.796], [2.411, 2.156, 18.867], [6.817, 5.51, 24.124], [5.567, 9.014, 22.54], [6.3, 4.419, 15.078], [9.29, 9.104, 18.987], [7.962, 3.76, 24.547], [3.443, 4.03, 18.971], [6.77, 7.573, 13.737], [1.76, 9.995, 19.588], [8.25, 5.488, 13.176], [3.326, 0.299, 18.951], [3.406, 6.222, 14.459], [8.856, 2.727, 14.509], [0.895, 3.516, 16.757], [7.197, 7.147, 16.837], [6.944, 8.399, 15.44], [2.789, 8.145, 17.086], [3.192, 0.355, 14.136], [4.012, 9.957, 11.106], [0.435, 5.529, 20.523], [4.666, 5.832, 18.704], [4.342, 9.14, 18.804], [3.717, 4.196, 14.146], [1.39, 10.104, 12.296], [8.27, 4.321, 14.75], [7.444, 0.502, 17.538], [5.206, 3.152, 14.073], [4.711, 6.226, 15.807], [2.819, 9.304, 15.68], [0.982, 9.168, 15.269], [5.494, 9.374, 15.788], [10.157, 7.667, 17.033], [10.363, 0.056, 17.032], [3.006, 0.592, 12.369], [3.483, 8.158, 14.371]]}, "structure_after_r2SCAN": {"cell_angstrom": [10.5, 10.5, 30.0], "elements": "O Si Si O O Si Si O O Si O O Si O O O O O Si O O O O O O O O O Si O O Si O O O Si Si O O O Si O O O Si O O Si O O Si Si Si O Si O O O O Si O O Si Si Si O Si Si O O O O O O Hf O Hf Hf O O O O Hf Hf O Hf O O O O O O Hf Hf O O Hf Hf O O Hf O O Hf Hf O O O O Hf Hf O O Hf O O Hf O O O O O Hf O O Hf O Hf O Hf O O O O Hf O O O Hf O O O O Hf O O O Ta Nb O O O Ta O O O Nb O O O O Nb O Nb O Nb O O O O Nb O", "tags": "0111010000010110100011110101010100000000111101111010001110010101110110011122112221212211122212112211221222211112112111221212121112222212112211211111111111111111111111111111", "positions_angstrom": [[0.079, 10.281, 7.804], [8.927, 2.221, 10.807], [7.241, 6.603, 12.493], [1.076, 3.612, 9.95], [1.404, 2.57, 7.6], [6.898, 3.697, 9.149], [5.028, 10.358, 7.168], [2.867, 2.865, 5.49], [10.083, 4.404, 7.824], [9.795, 4.608, 6.212], [2.537, 8.238, 8.572], [7.614, 1.543, 11.496], [1.362, 2.436, 5.979], [9.265, 9.511, 11.974], [4.864, 1.795, 12.353], [9.0, 10.304, 5.645], [7.99, 7.393, 11.282], [5.268, 10.115, 8.747], [1.043, 3.939, 8.4], [8.203, 4.44, 5.861], [8.593, 9.247, 9.443], [5.885, 6.016, 11.777], [9.983, 2.819, 11.864], [0.587, 8.94, 10.175], [4.459, 1.349, 6.865], [9.516, 0.52, 20.753], [0.972, 0.906, 5.588], [5.279, 7.749, 9.902], [0.024, 10.211, 6.166], [1.033, 4.864, 12.252], [4.045, 9.175, 6.635], [6.202, 2.349, 11.577], [6.815, 3.069, 7.644], [0.403, 8.743, 5.645], [2.076, 5.134, 8.005], [9.358, 0.05, 8.856], [3.682, 5.298, 8.227], [0.218, 3.483, 5.452], [10.279, 6.094, 5.762], [7.656, 1.917, 5.525], [5.48, 6.159, 10.204], [0.589, 7.585, 12.44], [8.353, 3.382, 9.817], [2.13, 2.355, 11.973], [0.621, 7.326, 6.385], [4.074, 5.431, 9.799], [6.51, 3.529, 12.654], [5.241, 9.357, 10.194], [6.601, 9.625, 11.072], [2.228, 7.192, 6.175], [0.32, 9.05, 11.782], [4.264, 2.882, 6.336], [7.805, 0.562, 6.39], [8.265, 0.832, 7.935], [10.077, 9.404, 16.126], [5.829, 2.877, 10.092], [6.571, 5.301, 9.289], [6.435, 10.212, 6.386], [4.238, 3.925, 7.593], [1.509, 6.362, 11.838], [4.31, 6.599, 7.474], [1.375, 6.503, 10.227], [3.308, 7.849, 7.184], [0.954, 3.413, 11.543], [1.148, 7.758, 9.231], [9.772, 1.086, 10.012], [7.058, 3.302, 6.073], [8.088, 8.976, 10.96], [3.012, 6.526, 12.406], [5.545, 3.432, 5.456], [0.199, 7.421, 7.97], [2.134, 5.905, 17.976], [1.715, 4.755, 20.224], [4.016, 7.876, 20.674], [3.926, 4.134, 22.855], [0.044, 4.136, 24.33], [5.453, 9.303, 20.298], [5.847, 5.624, 17.135], [5.342, 5.888, 22.372], [2.812, 5.883, 22.567], [2.486, 0.632, 24.378], [6.837, 8.263, 19.505], [6.59, 2.383, 23.956], [0.566, 5.916, 16.668], [8.063, 5.884, 22.568], [6.591, 9.382, 23.956], [6.713, 0.48, 20.291], [1.734, 6.264, 15.067], [7.296, 5.741, 18.674], [7.736, 7.632, 24.379], [5.295, 4.136, 24.328], [5.339, 2.386, 22.37], [6.146, 2.296, 17.03], [1.341, 9.381, 23.957], [4.062, 0.686, 20.659], [9.349, 4.488, 20.629], [1.341, 5.882, 23.958], [3.928, 7.634, 22.857], [7.453, 3.899, 16.894], [1.324, 7.554, 19.934], [1.341, 2.383, 23.956], [0.045, 0.636, 24.329], [2.59, 0.634, 16.876], [9.178, 4.134, 22.856], [9.177, 7.635, 22.856], [0.044, 7.638, 24.332], [0.09, 2.387, 22.372], [8.608, 9.407, 15.36], [4.84, 1.661, 18.474], [8.381, 7.526, 18.588], [8.557, 4.173, 18.772], [2.813, 9.382, 22.568], [4.739, 3.942, 17.381], [0.743, 2.073, 17.323], [7.736, 0.632, 24.378], [4.294, 3.838, 20.424], [8.336, 0.83, 19.086], [9.281, 5.562, 15.82], [2.486, 7.63, 24.38], [2.812, 2.385, 22.566], [7.159, 2.827, 19.334], [8.063, 9.384, 22.568], [0.049, 9.345, 20.286], [2.487, 4.133, 24.381], [9.922, 5.826, 18.545], [9.176, 0.634, 22.854], [5.318, 1.998, 15.257], [5.53, 2.215, 20.351], [9.66, 2.41, 18.495], [3.926, 0.634, 22.855], [5.294, 0.638, 24.328], [0.092, 5.888, 22.373], [8.063, 2.385, 22.566], [5.294, 7.637, 24.331], [3.112, 7.605, 18.848], [0.091, 9.387, 22.372], [9.393, 7.548, 20.6], [2.269, 2.462, 18.65], [6.591, 5.882, 23.957], [5.341, 9.387, 22.373], [6.189, 4.572, 14.944], [9.147, 9.46, 18.807], [7.737, 4.132, 24.38], [3.274, 4.341, 18.787], [6.766, 7.665, 13.659], [1.62, 10.281, 19.415], [8.207, 5.513, 13.152], [3.172, 0.609, 18.735], [3.377, 6.428, 14.326], [8.921, 2.884, 14.634], [0.781, 3.875, 16.636], [7.112, 7.436, 16.784], [6.876, 8.6, 15.315], [2.702, 8.398, 16.943], [3.159, 0.552, 14.067], [4.013, 9.976, 11.092], [0.316, 5.854, 20.379], [4.517, 6.19, 18.545], [4.215, 9.463, 18.642], [3.666, 4.422, 14.039], [1.387, 10.168, 12.257], [8.211, 4.442, 14.801], [7.313, 0.801, 17.385], [5.118, 3.314, 13.976], [4.731, 6.526, 15.635], [2.744, 9.532, 15.51], [0.905, 9.384, 15.114], [5.422, 9.574, 15.605], [10.133, 7.964, 16.949], [10.287, 0.354, 16.822], [3.001, 0.67, 12.29], [3.395, 8.375, 14.206]]}, "run_times": ["melt and quench of 2 cells with the learned potential PET-MAD, 64 runs (172 atoms): 2,526 to 6,703 s each on 4 vCPUs (AMD EPYC, Intel Xeon).", "r²SCAN relaxation, 128 runs (172 atoms): 105 to 1,336 s each on 16 vCPUs (AMD EPYC, Intel Xeon).", "HSE06 single point, 4 runs (172 atoms): 536 to 884 s each on 16 vCPUs (AMD EPYC)."]}